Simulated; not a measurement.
{"title": "Si₂H₆(g) → SiH₃* + SiH₃*, at an atom of a step's edge and the lower terrace's nearest (bare Si and bare C) on otherwise H-covered 4H-SiC(000-1) with bilayer steps", "sort": "dissociative adsorption", "process": "epitaxy on 4H-SiC from the vapour, or its doping, pretreatment or contamination", "equation": "Si₂H₆(g) → SiH₃* + SiH₃*", "surface": "H-covered 4H-SiC(000-1) with bilayer steps: the face that ends in C, with a strip of the top bilayer, four zigzag chains wide, that runs along ⟨11-20⟩ and repeats every eight. The slab is two atomic layers thinner between the strips. The site is at the edge that ends in atoms with one dangling bond each. At the other edge, a top atom of Si is bonded to the lower terrace, and one of C bears two H. The terraces are far narrower than an off-axis wafer's, and only one of the polytype's two sorts of bilayer is on top. Each dangling bond bears H, except at the reacting site. The site is an atom of a step's edge and the lower terrace's nearest (Si and C), which are bare. What it costs to uncover a site isn't counted. In the equation, * marks a group on the surface.", "molecules": ["disilane"], "series": [{"series": "dissociative adsorption, as the reaction changes (crystal: 4H-SiC; face: (000-1) with bilayer steps; cover of the other sites: H; at an atom of a step's edge and the lower terrace's nearest (bare Si and bare C))", "what_changes": "the reaction", "here": "Si₂H₆(g) → SiH₃* + SiH₃*"}, {"series": "dissociative adsorption, as the face changes (reaction: Si₂H₆(g) → SiH₃* + SiH₃*; crystal: 4H-SiC; cover of the other sites: H; site: an atom of a step's edge and the lower terrace's nearest)", "what_changes": "the face", "here": "(000-1) with bilayer steps, at an atom of a step's edge and the lower terrace's nearest (bare Si and bare C)"}, {"series": "dissociative adsorption, as the site changes (reaction: Si₂H₆(g) → SiH₃* + SiH₃*; crystal: 4H-SiC; face: (000-1) with bilayer steps; cover of the other sites: H)", "what_changes": "the site", "here": "at an atom of a step's edge and the lower terrace's nearest (bare Si and bare C)"}], "method": {"slab": "The slab has 6 atomic layers, and was built at the bulk's r²SCAN+rVV10 lattice constants. Its lowest two layers are held, as is the underside's ending of H. The top's reconstruction and cover were chosen, and weren't tested against others. For this record DFT relaxed all but the 96 held atoms of the slab's 230 (Si₈₀C₈₀H₇₀), in a periodic cell of 12.30 by 21.30 Å at 90° (2.62 nm²) that is 25 Å high.", "dft": "Plane-wave PAW DFT in our DFT code, with a cutoff of 510 eV (around which the plane waves fade out), the single k-point (0.25, 0.25), Gaussian smearing of 0.02 eV and a dipole correction. Each gas is one molecule in a box, at the same cutoff. Structures were converged on r²SCAN+rVV10's own forces, to 0.03 eV/Å unless a doubt says otherwise, by our optimiser, in which a learned potential only chooses the next point. Each energy is then a single point with a search for lower electronic states, magnetic ones included. The values in HSE06-D3(BJ), rev-vdW-DF2, RPBE and ωB97M-V are such single points on r²SCAN+rVV10's structures, and not those methods' own minima or saddles. RPBE has no dispersion term, so can put a state that dispersion binds, as it does a large adsorbed molecule, far too high.", "search": "Paths were searched with the potential PET-MAD (PET-MAD-S 1.6, learned from r²SCAN without spin), with D3(BJ) added. From 2 choices of reacting atoms it relaxed 286 poses with the bonds half made, tried to climb from 8 of them to saddles, and drove the bonds from 78 other starts, and found 37 paths, repeats included. The choices were of these sorts: SiH₃ goes to the Si atom and SiH₃ to the C atom; SiH₃ goes to the C atom and SiH₃ to the Si atom. DFT puts this surface lowest with opposed spins on its two bare atoms, but the potential knows no spin and searched on the closed shell's structure, so a radical's route could have been missed. 2 of the lowest paths were then tried in DFT. A path, or another reaction altogether, may exist.", "zero_point_terms": "They are harmonic, from the vibrations of 18 atoms at and around the reacting bonds, with all the others held. Each is for r²SCAN+rVV10's own states, and needn't suit a method whose value is between others."}, "known_errors": ["This sort of step missed our check against measurements. Against 3 measured activation energies of hydrides' and HCl's sticking on Si(001) and Ge(001), with zero-point terms added and the lowest of our mechanisms for each, r²SCAN+rVV10 was off by 0.33 eV on average (98% of their mean size), and too low in each. On the same structures the error was 0.26 eV (77%) in HSE06-D3(BJ), 0.21 eV (62%) in rev-vdW-DF2, 0.19 eV (57%) in RPBE. An apparent activation energy of sticking is only a rough measure of the saddle's energy from the gas.", "In 94 random steps of this kind, a second search with two to four times the tries found a path more than 0.1 eV lower, or one with no barrier, in 6, where barriers averaged 1.0 eV. Six slower ones hadn't ended, and neither search can find a mechanism that wasn't among its routes.", "On our structures, mostly of non-metals, VASP's single points repeated 133 of r²SCAN+rVV10's barriers to 0.008 eV on average (1% of their mean size), and 159 reaction energies to 0.012 eV (1%). A finer k-mesh moved such values by under 0.01 eV on average (under 1%), and by 0.17 eV at most.", "Energies are electronic ones, extrapolated to no smearing, with no zero-point, thermal or entropy terms and no spin–orbit coupling. They hold for this slab and coverage, and the slab's size wasn't varied for this case."], "doubts": ["Some of these results are doubtful; see the notes after them."], "reacting_bonds": {"where_the_product's_search_began": "SiH₃ goes to the C atom and SiH₃ to the Si atom", "bonds_to_form": ["Si231–C42", "Si232–Si19"], "bonds_to_break": ["Si231–Si232"]}, "outcome": "No path for this step was found, so the barrier is unknown. One search ended thus: “It reacted in another way first.” The product is the lowest that a separate search with the potential found, relaxed by DFT.", "values": [{"quantity": "barrier", "definition": "No path was found.", "eV": null}, {"quantity": "adsorption energy", "definition": "The energy of the adsorbed complex less that of the reactants apart. It's negative where the gas binds, before it reacts. Only places near the reacting sites were searched.", "eV": {"r²SCAN+rVV10": -0.62, "HSE06-D3(BJ)": -1.0, "rev-vdW-DF2": -0.72, "RPBE": 0.22}, "agreement": "The slab's 3 methods with dispersion agree on the sign, and span 0.38 eV, or 61% of r²SCAN+rVV10's value. RPBE, without dispersion, has the opposite sign to r²SCAN+rVV10.", "zero_point_term_to_add_eV": {"r²SCAN+rVV10": 0.06}}, {"quantity": "reaction energy", "definition": "The energy of the surface after the step less that of the reactants apart. It's negative where the step releases energy.", "eV": {"r²SCAN+rVV10": -2.4, "HSE06-D3(BJ)": -3.01, "rev-vdW-DF2": -2.37, "RPBE": -1.14}, "agreement": "The slab's 3 methods with dispersion agree on the sign, and span 0.64 eV, or 27% of r²SCAN+rVV10's value. RPBE, without dispersion, has the same sign as r²SCAN+rVV10.", "zero_point_term_to_add_eV": {"r²SCAN+rVV10": 0.16}}], "states": {"about": "All of these are r²SCAN+rVV10's, unless a key names another method. An atom's number is its place in the cell, and a bonded neighbour is any atom within about 1.3 times the sum of the covalent radii, which at a saddle can be a mere contact. Energies count from the surface before the step, with any arriving gas far away. Stiff vibrations are the harmonic ones above 1300 cm⁻¹, of the atoms around the reacting bonds alone. Bader's charges are left out where their basins were doubtful, and on a slab with covalent bonds between like atoms, where their signs can mislead. Löwdin's are on another scale, and are too positive by the electrons that their orbitals miss, as their mean shows. Atoms' moments are Hirshfeld's. A slab's gap and edges are those of the whole thin slab at its k-points, surface states and underside included, so they aren't the material's own. Those points omit Γ, so they can overstate even the slab's gap, and serve only to compare states. Where a molecule has no bound empty level, its LUMO is a state of its box. The dipole is the whole cell's, and is positive where its positive end is on top.", "in_order": [{"state": "the surface before the step", "is": "a minimum", "stiff_vibrations_per_cm": [3015, 3017], "bonded_neighbours_Å": {"Si19": "C2 1.87, C47 1.87, C3 1.87", "C42": "Si75 1.83, Si74 1.84, Si70 1.84"}, "bader_charges_e": {"Si19": 2.2, "C42": -2.34}, "loewdin_charges_e": {"Si19": 0.85, "C42": -0.82, "mean of all atoms": 0.04}, "moments_muB": {"cell": 0.0, "C42": -0.54, "Si19": 0.52}, "gap_eV": {"r²SCAN+rVV10": 0.94, "HSE06-D3(BJ)": 1.42}, "band_edges_from_the_vacuum_eV": {"r²SCAN+rVV10": {"highest_filled": -3.8, "lowest_empty": -2.86}, "HSE06-D3(BJ)": {"highest_filled": -4.03, "lowest_empty": -2.61}}, "dipole_e_Å": 2.48}, {"state": "the arriving gas", "is": "a molecule of Si₂H₆", "lengths_Å": {"Si231–Si232": 2.34}, "stiff_vibrations_per_cm": [2209, 2214, 2215, 2216, 2224, 2225], "bonded_neighbours_Å": {"Si231": "H236 1.48, H237 1.48, H238 1.48, Si232 2.34", "Si232": "H235 1.48, H234 1.48, H233 1.48, Si231 2.34"}, "loewdin_charges_e": {"Si231": 0.4, "Si232": 0.4, "mean of all atoms": 0.05}, "homo_lumo_gap_eV": {"r²SCAN+rVV10": 7.19, "HSE06-D3(BJ)": 7.45}}, {"state": "the adsorbed complex", "is": "a minimum off the path, the lowest that was found with the gas whole, which may lie at another site", "energy_eV": -0.62, "lengths_Å": {"Si231–Si232": 2.32, "H238–Si19": 1.73, "Si231–Si19": 3.06}, "stiff_vibrations_per_cm": [2002, 2149, 2180, 2215, 2241, 2278, 3027, 3029], "bonded_neighbours_Å": {"Si19": "H238 1.73, C47 1.81, C2 1.82, C3 1.83", "Si231": "H237 1.49, H236 1.49, H238 1.54, Si232 2.32", "Si232": "H235 1.47, H233 1.48, H234 1.50, Si231 2.32", "H238": "Si231 1.54, Si19 1.73"}, "loewdin_charges_e": {"Si19": 1.16, "Si231": 0.5, "Si232": 0.43, "H238": -0.1, "mean of all atoms": 0.04}, "gap_eV": {"r²SCAN+rVV10": 1.39, "HSE06-D3(BJ)": 1.95}, "dipole_e_Å": 2.81, "other_bonds_since_the_reactants": "Si19–H238 formed"}, {"state": "the surface after the step", "is": "a minimum", "energy_eV": -2.4, "lengths_Å": {"Si231–C42": 1.89, "Si232–Si19": 2.4, "Si231–Si232": 3.31}, "stiff_vibrations_per_cm": [2136, 2160, 2196, 2223, 2233, 2323, 3004, 3013], "bonded_neighbours_Å": {"Si19": "C3 1.87, C2 1.88, C47 1.93, Si232 2.40", "C42": "Si231 1.89, Si70 1.90, Si74 1.90, Si75 1.91", "Si231": "H236 1.46, H238 1.48, H237 1.48, C42 1.89", "Si232": "H233 1.49, H235 1.49, H234 1.50, Si19 2.40"}, "bader_charges_e": {"Si19": 2.23, "C42": -2.87, "Si231": 2.8, "Si232": 1.97, "sum over the atoms from the gas": 0.55}, "loewdin_charges_e": {"Si19": 0.84, "C42": -1.0, "Si231": 0.7, "Si232": 0.34, "mean of all atoms": 0.04}, "gap_eV": {"r²SCAN+rVV10": 3.25, "HSE06-D3(BJ)": 3.86}, "band_edges_from_the_vacuum_eV": {"r²SCAN+rVV10": {"highest_filled": -4.73, "lowest_empty": -1.48}, "HSE06-D3(BJ)": {"highest_filled": -5.13, "lowest_empty": -1.27}}, "dipole_e_Å": 2.2}]}, "structures": {"about": "Positions in Å of the reacting groups and the atoms that hold them, with the vacuum along +z. The slab is periodic in its plane, so two bonded atoms may be printed a cell apart. The minima and saddles are r²SCAN+rVV10's.", "the surface before the step": "C2 4.60 9.72 13.12; C3 7.68 9.70 13.12; Si19 6.13 8.87 12.48; C42 4.62 6.23 10.47; C47 6.15 8.89 10.61; Si70 4.61 4.44 10.02; Si74 3.07 7.11 10.01; Si75 6.16 7.11 10.01", "the surface after the step": "C2 4.61 9.74 13.15; C3 7.74 9.84 13.11; Si19 6.21 8.89 12.62; C42 4.58 6.17 10.69; C47 6.16 8.85 10.69; Si70 4.61 4.41 9.98; Si74 3.07 7.10 10.01; Si75 6.13 7.08 10.05; Si231 4.33 5.69 12.49; Si232 6.68 7.21 14.27; H233 6.95 5.79 13.92; H234 7.89 7.68 15.01; H235 5.60 7.25 15.30; H236 4.73 6.70 13.48; H237 5.10 4.48 12.86; H238 2.93 5.35 12.83"}, "notes_on_the_results": {"doubts": ["One of the potential's lowest adsorbed complexes reacted as DFT relaxed it, by this step or another, so there may be a way with no barrier, or a deeper well before the saddle."]}, "run_times": ["relaxations with the learned potential PET-MAD and D3(BJ) (230 atoms): 41 s on 8 vCPUs (Intel Xeon).", "r²SCAN+rVV10 relaxation in our DFT code, with the learned potential PET-MAD choosing the steps, 13 runs (230 to 238 atoms): 83 to 898 s each on 16 vCPUs (AMD EPYC, Intel Xeon).", "r²SCAN+rVV10 single point in our DFT code, with a search for lower electronic states, 13 runs (230 to 238 atoms): 178 to 566 s each on 16 vCPUs (AMD EPYC, AMD EPYC 9755, Intel Xeon).", "search for the step's paths with the learned potential PET-MAD and D3(BJ), 2 runs (238 atoms): 11,240 to 19,426 s each on 16 vCPUs (Intel Xeon).", "r²SCAN+rVV10 relaxation of a molecule in our DFT code, with the learned potential PET-MAD choosing the steps (8 atoms): 16 s on 8 vCPUs (AMD EPYC).", "r²SCAN+rVV10 single point of a molecule in our DFT code, with a search for lower electronic states (8 atoms): 25 s on 8 vCPUs (AMD EPYC).", "r²SCAN+rVV10 search for saddles and their ends in our DFT code, with the learned potential PET-MAD choosing the steps, 2 runs (238 atoms): 8,659 to 54,009 s each on 16 vCPUs (AMD EPYC, Intel Xeon).", "search for the lowest product with the learned potential PET-MAD and D3(BJ) (238 atoms): 692 s on 16 vCPUs (AMD EPYC).", "rev-vdW-DF2 single point of a molecule in our DFT code, with a search for lower electronic states (8 atoms): 11 s on 8 vCPUs (AMD EPYC).", "RPBE single point of a molecule in our DFT code, with a search for lower electronic states (8 atoms): 6 s on 8 vCPUs (AMD EPYC).", "HSE06-D3(BJ) single point of a molecule in our DFT code, with a search for lower electronic states (8 atoms): 13 s on 8 vCPUs (AMD EPYC).", "rev-vdW-DF2 single point in our DFT code, with a search for lower electronic states, 3 runs (230 to 238 atoms): 206 to 289 s each on 16 vCPUs (Intel Xeon).", "RPBE single point in our DFT code, with a search for lower electronic states, 3 runs (230 to 238 atoms): 195 to 405 s each on 16 vCPUs (Intel Xeon).", "HSE06-D3(BJ) single point in our DFT code, with a search for lower electronic states (230 atoms): 34 s on one H200.", "HSE06-D3(BJ) single point in our DFT code, with a search for lower electronic states, 2 runs (238 atoms): 28 to 31 s each on one H100.", "r²SCAN+rVV10 force constants by finite differences in our DFT code, 3 runs (230 to 238 atoms): 2,490 to 4,663 s each on 16 vCPUs (AMD EPYC, Intel Xeon).", "r²SCAN+rVV10 force constants by finite differences in our DFT code (8 atoms): 80 s on 8 vCPUs (AMD EPYC).", "ωB97M-V single point in our DFT code, with a search for lower electronic states (238 atoms): 96 s on one H100."]}